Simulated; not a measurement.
{"property": "hyperfine couplings of a paramagnetic defect, as ESR and ENDOR would see them", "host": "monoclinic ZrO₂", "formula": "ZrO2", "defect": "N on a site of O next to Sc on a site of Zr", "symbol": "N_O–Sc_Zr", "charge": -1, "spin_S": "1/2", "lies_on": "site 1 of O's 2 kinds (4 Zr at a mean 2.21 Å in the crystal)", "method": "Every coupling is calculated by DFT, and not measured, in the plane-wave PAW program VASP 6.6.1 (a patched build), with the tensors as in Szász, Hornos, Marsman and Gali (Phys. Rev. B 88, 075202). Each is under its method's name: the screened hybrid HSE06; DD-PBE0, an unscreened hybrid with a share of 1/ε∞ = 0.206 of exact exchange (with ε∞ from r²SCAN in our DFT code); the meta-GGA r²SCAN; or the GGA PBEsol. With less exact exchange a trapped carrier tends to spread further. The cell has 144 sites, on r²SCAN's lattice from our DFT code, with the Γ point alone, a cutoff of 400 eV and the PAW files N, O, Sc_sv and Zr_sv_GW. The starting structure and the spin came from an earlier search over sites, shapes and spins, in r²SCAN and HSE06 in our DFT code. HSE06 relaxed it at that spin, aiming at forces under 0.05 eV/Å. Each method was then made self-consistent at that one structure and spin, from HSE06's orbitals. The contact term includes VASP's perturbative term for the core's polarisation at N, O and Sc, which VASP finds with a GGA's potential in every method. It leaves out the frozen core's polarisation at Zr. The calculation is scalar-relativistic, with no spin–orbit coupling, and so has no g shift and no orbital term. It has no vibrations either. Nuclear spins, moments and abundances are from EasySpin's table, after Stone (IAEA INDC(NDS)-0658 and 0650).", "lab_check": "For nuclei other than transition-metal guests' own, the method passed its check against 73 measured couplings of 45 centres: HSE06's median error in a coupling's size was 7%, with 65 within 30%. DD-PBE0's was 7%, r²SCAN's 10% and PBEsol's 19%. HSE06's median error in 16 measured quadrupole couplings' sizes was 8%, and 58 of 71 centres had the point group of their source's model. Signs weren't checked, and many of the measured values were read from abstracts or from others' tables. Another 8 measured centres have no finished calculation.", "known_error": "In tests in HSE06 on a few centres, the largest coupling of the atom with the most spin changed by up to 7% in a cell twice as large (5 centres, in SiC, AlN, Si₃N₄ and HfO₂), by up to 3% with a higher cutoff and finer grids (9 centres), and by under 1% when relaxed further (10). In the first two of those tests, weaker couplings changed by up to 11% and 6%. All of those were at the Γ point. For five more centres in smaller cells of InGaZnO₄, In₂O₃ and ZnO, three of them at a mean-value point, the higher cutoff and finer grids changed none by over 4%. In narrower gaps the spin reaches further, and the errors are larger: for Se⁺ in Si, in PBEsol, 512 sites on a mesh changed the nearest Si's coupling by about 20%, and a weaker one by over a factor of two. Each PAW file was tested on a few small radicals or free ions, against all-electron X2C in PySCF in the same functional, with the coupling's operator by our own code. Each isotope below has VASP's error in a for the worst test with s-like spin, and for the worst with pure p or d spin, whose a comes from polarisation alone, where there was such a test. Those errors are percentages of the all-electron HSE06 value, and a positive one lies on the side away from zero. With p or d spin, much of r²SCAN's and PBEsol's difference from HSE06 in a is this error in the core's treatment, so b and the atoms' spins compare the functionals more fairly. The field gradients weren't tested in that way. Quadrupole couplings of B, Zn, Ga, Ge and In may be somewhat off. Searching 61 defects again, with three times the random moves, found a lower state at 7 of their 183 stable charges (4%).", "definitions": "Couplings are for H = S·A·I, with the state's whole spin S, and include the sign of the isotope's magnetic moment. The isotropic part a is the contact term. The axial part b is half of the dipolar principal value of largest size, so an axial tensor has a + 2b along its axis and a − b across it. At g = 2, 28.0 MHz splits a line by 1 mT. Vzz is the electric field gradient's principal value of largest size, and η is |Vxx − Vyy|/|Vzz|. In the methods other than HSE06, b and Vzz are from the principal values whose axes lie nearest to HSE06's. An atom's spin is the net spin, in electrons, of all the space that is nearer to it than to any other atom, so a vacancy's is shared among its neighbours. The parts by angular momentum are those within its PAW sphere, which misses much of a diffuse orbital and can take in some of a neighbour's. Places are in Å from the defect's middle. They and the axes are in the Cartesian frame of the primitive cell below. A small v is a vacancy.", "notes": ["In the search this charge was never the lowest, at any Fermi level in the gap, so it would be seen only out of equilibrium, as after light or irradiation.", "A small a of Zr is rough, and wasn't used in finding the point group. The couplings were calculated with VASP's fine grid doubled. "], "structure_in_HSE06": {"in_words": "One N lies on a 4-fold site of O, with 3 Zr at 2.15 to 2.21 Å, 1 Sc at 2.56 Å and 5 O at 2.63 to 2.75 Å. One Sc lies on a 7-fold site of Zr, with 6 O at 2.03 to 2.26 Å and 1 N at 2.56 Å. Those two atoms are 2.56 Å apart.", "atoms_as_element_x_y_z_spin": ["N 0.66 -0.60 0.92 0.81", "Sc -0.66 0.60 -0.92 0.02", "O -2.35 1.68 -1.17 0.00", "O -1.75 -0.95 -0.07 0.04", "O -1.39 -0.14 -2.76 0.00", "Zr 1.21 1.02 2.23 -0.01", "Zr -1.03 -1.62 1.81 -0.01", "O 0.09 2.01 0.59 0.04", "O 0.97 -0.58 -1.82 0.03", "Zr 1.62 -2.06 -0.43 -0.01", "O 0.53 2.13 -2.07 0.00", "O 0.10 -0.59 3.49 0.02", "O 0.08 -3.25 0.57 0.00", "O 2.94 -0.13 2.53 0.01", "O 2.41 -2.75 1.48 0.03", "O 3.40 -1.00 -0.14 0.00"]}, "spin_on_all_atoms_by_element": {"HSE06": {"N": 0.81, "O": 0.18, "Sc": 0.02, "Zr": -0.01}, "DD-PBE0": {"N": 0.8, "O": 0.19, "Sc": 0.02, "Zr": -0.01}, "r²SCAN": {"N": 0.78, "O": 0.21, "Sc": 0.02, "Zr": -0.02}, "PBEsol": {"N": 0.71, "O": 0.28, "Sc": 0.02, "Zr": 0.0}}, "isotopes": {"¹⁴N": {"I": "1", "γ/2π_MHz/T": 3.078, "Q_barn": 0.02044, "natural_abundance_percent": 99.632, "tests_on_radicals": {"with s-like spin": {"all_electron_a_in_HSE06_MHz": 127, "VASP's_error_percent": {"HSE06": 2, "r²SCAN": 13, "PBEsol": 5}}, "with pure p spin": {"all_electron_a_in_HSE06_MHz": 26.2, "VASP's_error_percent": {"HSE06": 6, "r²SCAN": 67, "PBEsol": 22}}, "VASP's_error_in_b_in_HSE06_percent": 3}}, "⁴⁵Sc": {"I": "7/2", "γ/2π_MHz/T": 10.359, "Q_barn": -0.22, "natural_abundance_percent": 100.0, "tests_on_radicals": {"with pure d spin": {"all_electron_a_in_HSE06_MHz": -230, "VASP's_error_percent": {"HSE06": 3, "r²SCAN": -24, "PBEsol": 4}}, "with s-like spin": {"all_electron_a_in_HSE06_MHz": 1569, "VASP's_error_percent": {"HSE06": -4, "r²SCAN": 1, "PBEsol": -4}}, "VASP's_error_in_b_in_HSE06_percent": 13}}, "¹⁷O": {"I": "5/2", "γ/2π_MHz/T": -5.774, "Q_barn": -0.0256, "natural_abundance_percent": 0.038, "tests_on_radicals": {"with s-like spin": {"all_electron_a_in_HSE06_MHz": -275, "VASP's_error_percent": {"HSE06": 3, "r²SCAN": 15, "PBEsol": 6}}, "with pure p spin": {"all_electron_a_in_HSE06_MHz": -58.8, "VASP's_error_percent": {"HSE06": 5, "r²SCAN": 69, "PBEsol": 19}}, "VASP's_error_in_b_in_HSE06_percent": 2}}, "⁹¹Zr": {"I": "5/2", "γ/2π_MHz/T": -3.975, "Q_barn": -0.176, "natural_abundance_percent": 11.22, "tests_on_radicals": {"with pure d spin": {"all_electron_a_in_HSE06_MHz": 241, "VASP's_error_percent": {"HSE06": 16, "r²SCAN": 58}}, "with s-like spin": {"all_electron_a_in_HSE06_MHz": -255, "VASP's_error_percent": {"HSE06": -12, "r²SCAN": -9, "PBEsol": -10}}, "VASP's_error_in_b_in_HSE06_percent": 0}}}, "about_the_shells": "No symmetry was imposed on the runs. The approximate point group has those of the crystal's operations that keep the nearby atoms within 0.07 Å (0.2 Å in a flexible network, if its bonds match), and the main spins and their couplings within 15%, in HSE06 or on a mesh if one was run. Spins and tensors are averaged over it, since the supercell and its k-point often have less symmetry than the defect. Where they split like nuclei by more than that, the group found is too low. A shell is the nuclei of one element that lie about as far from the defect's middle and whose principal values match within about 5% of the largest, by symmetry or by chance. Its values are their mean, and its place, neighbours and axis are those of one of them. Only the defect's own atoms, those with the most spin and the most strongly coupled are given, and none that lies nearly as close to the defect's image in the next cell. The values are for one frozen structure, whose spin can be gathered on fewer atoms than ESR finds. A real centre that hops or tunnels between like distortions shows their average, and one on another of the host's sites may differ.", "approximate_point_group": "C1", "shells": [{"nucleus": "¹⁴N", "count": 1, "role": "the defect's own and the one with the most spin in HSE06", "place_Å": "0.66 -0.60 0.92", "neighbours": "3 Zr at 2.15 to 2.21 Å and 1 Sc at 2.56 Å", "spin_on_each_atom": {"HSE06": 0.809, "DD-PBE0": 0.798, "r²SCAN": 0.784, "PBEsol": 0.706}, "spin_in_its_sphere_in_HSE06": {"s": 0.016, "p": 0.508}, "isotropic_a_MHz": {"HSE06": 15.5, "DD-PBE0": 14.5, "r²SCAN": 38.7, "PBEsol": 12.9}, "core's_part_of_a_in_HSE06_MHz": -36.4, "axial_b_MHz": {"HSE06": 35.6, "DD-PBE0": 35.3, "r²SCAN": 35.3, "PBEsol": 30.9}, "principal_values_in_HSE06_MHz": [86.7, -20.3, -19.8], "axis_of_b_in_HSE06": "0.49 -0.47 0.74", "quadrupole_coupling_eQVzz/h_MHz": {"HSE06": 6.15, "DD-PBE0": 6.11, "r²SCAN": 5.95, "PBEsol": 5.5}, "η_in_HSE06": 0.04}, {"nucleus": "⁴⁵Sc", "count": 1, "role": "the defect's own", "place_Å": "-0.66 0.60 -0.92", "from_the_nearest_atom_with_the_most_spin_Å": 2.56, "neighbours": "6 O at 2.03 to 2.26 Å and 1 N at 2.56 Å", "spin_on_each_atom": {"HSE06": 0.022, "DD-PBE0": 0.022, "r²SCAN": 0.021, "PBEsol": 0.023}, "spin_in_its_sphere_in_HSE06": {"p": 0.003, "d": 0.014}, "isotropic_a_MHz": {"HSE06": -1.49, "DD-PBE0": -1.99, "r²SCAN": -1.42, "PBEsol": -4.06}, "core's_part_of_a_in_HSE06_MHz": -1.93, "axial_b_MHz": {"HSE06": 5.5, "DD-PBE0": 5.42, "r²SCAN": 5.61, "PBEsol": 4.75}, "principal_values_in_HSE06_MHz": [9.52, -7.12, -6.86], "axis_of_b_in_HSE06": "0.57 -0.39 0.72", "quadrupole_coupling_eQVzz/h_MHz": {"HSE06": -13.1, "DD-PBE0": -13.0, "r²SCAN": -13.1, "PBEsol": -12.2}, "η_in_HSE06": 0.32}, {"nucleus": "¹⁷O", "count": 1, "place_Å": "-1.75 -0.95 -0.07", "from_the_nearest_atom_with_the_most_spin_Å": 2.64, "neighbours": "2 Zr at 2.05 to 2.13 Å and 1 Sc at 2.07 Å", "spin_on_each_atom": {"HSE06": 0.041, "DD-PBE0": 0.042, "r²SCAN": 0.045, "PBEsol": 0.057}, "spin_in_its_sphere_in_HSE06": {"s": 0.002, "p": 0.035}, "isotropic_a_MHz": {"HSE06": -14.1, "DD-PBE0": -13.6, "r²SCAN": -15.7, "PBEsol": -11.4}, "core's_part_of_a_in_HSE06_MHz": 5.7, "axial_b_MHz": {"HSE06": -7.11, "DD-PBE0": -7.35, "r²SCAN": -7.82, "PBEsol": -9.14}, "principal_values_in_HSE06_MHz": [-28.3, -7.03, -6.85], "axis_of_b_in_HSE06": "0.93 0.06 0.35", "quadrupole_coupling_eQVzz/h_MHz": {"HSE06": 0.93, "DD-PBE0": 0.9, "r²SCAN": 0.77, "PBEsol": 0.85}, "η_in_HSE06": 0.74}, {"nucleus": "¹⁷O", "count": 1, "place_Å": "0.09 2.01 0.59", "from_the_nearest_atom_with_the_most_spin_Å": 2.69, "neighbours": "3 Zr at 2.15 to 2.28 Å and 1 Sc at 2.20 Å", "spin_on_each_atom": {"HSE06": 0.035, "DD-PBE0": 0.037, "r²SCAN": 0.039, "PBEsol": 0.048}, "spin_in_its_sphere_in_HSE06": {"s": 0.002, "p": 0.03}, "isotropic_a_MHz": {"HSE06": -14.1, "DD-PBE0": -13.7, "r²SCAN": -15.6, "PBEsol": -11.5}, "core's_part_of_a_in_HSE06_MHz": 4.91, "axial_b_MHz": {"HSE06": -6.26, "DD-PBE0": -6.45, "r²SCAN": -6.9, "PBEsol": -7.79}, "principal_values_in_HSE06_MHz": [-26.7, -7.97, -7.81], "axis_of_b_in_HSE06": "-0.24 0.96 -0.17", "quadrupole_coupling_eQVzz/h_MHz": {"HSE06": -1.0, "DD-PBE0": -1.02, "r²SCAN": -1.02, "PBEsol": -1.16}, "η_in_HSE06": 0.55}, {"nucleus": "¹⁷O", "count": 1, "place_Å": "0.97 -0.58 -1.82", "from_the_nearest_atom_with_the_most_spin_Å": 2.75, "neighbours": "3 Zr at 2.13 to 2.25 Å and 1 Sc at 2.20 Å", "spin_on_each_atom": {"HSE06": 0.028, "DD-PBE0": 0.029, "r²SCAN": 0.032, "PBEsol": 0.039}, "spin_in_its_sphere_in_HSE06": {"s": 0.001, "p": 0.024}, "isotropic_a_MHz": {"HSE06": -9.69, "DD-PBE0": -9.39, "r²SCAN": -11.1, "PBEsol": -7.88}, "core's_part_of_a_in_HSE06_MHz": 3.9, "axial_b_MHz": {"HSE06": -5.0, "DD-PBE0": -5.16, "r²SCAN": -5.65, "PBEsol": -6.42}, "principal_values_in_HSE06_MHz": [-19.7, -4.75, -4.63], "axis_of_b_in_HSE06": "-0.15 0.05 0.99", "quadrupole_coupling_eQVzz/h_MHz": {"HSE06": -0.79, "DD-PBE0": -0.78, "r²SCAN": -0.74, "PBEsol": -0.76}, "η_in_HSE06": 0.89}, {"nucleus": "¹⁷O", "count": 1, "place_Å": "0.10 -0.59 3.49", "from_the_nearest_atom_with_the_most_spin_Å": 2.63, "neighbours": "4 Zr at 2.14 to 2.32 Å", "spin_on_each_atom": {"HSE06": 0.024, "DD-PBE0": 0.025, "r²SCAN": 0.027, "PBEsol": 0.034}, "spin_in_its_sphere_in_HSE06": {"s": 0.001, "p": 0.02}, "isotropic_a_MHz": {"HSE06": -10.2, "DD-PBE0": -10.0, "r²SCAN": -11.8, "PBEsol": -9.27}, "core's_part_of_a_in_HSE06_MHz": 3.22, "axial_b_MHz": {"HSE06": -4.23, "DD-PBE0": -4.38, "r²SCAN": -4.84, "PBEsol": -5.46}, "principal_values_in_HSE06_MHz": [-18.7, -6.01, -5.95], "axis_of_b_in_HSE06": "-0.40 0.30 0.87", "quadrupole_coupling_eQVzz/h_MHz": {"HSE06": -0.71, "DD-PBE0": -0.71, "r²SCAN": -0.74, "PBEsol": -0.72}, "η_in_HSE06": 0.78}, {"nucleus": "¹⁷O", "count": 1, "place_Å": "2.41 -2.75 1.48", "from_the_nearest_atom_with_the_most_spin_Å": 2.83, "neighbours": "3 Zr at 2.05 to 2.18 Å", "spin_on_each_atom": {"HSE06": 0.028, "DD-PBE0": 0.029, "r²SCAN": 0.031, "PBEsol": 0.038}, "spin_in_its_sphere_in_HSE06": {"s": 0.001, "p": 0.023}, "isotropic_a_MHz": {"HSE06": -7.32, "DD-PBE0": -6.98, "r²SCAN": -8.63, "PBEsol": -5.34}, "core's_part_of_a_in_HSE06_MHz": 3.8, "axial_b_MHz": {"HSE06": -4.78, "DD-PBE0": -4.91, "r²SCAN": -5.31, "PBEsol": -5.88}, "principal_values_in_HSE06_MHz": [-16.9, -2.59, -2.48], "axis_of_b_in_HSE06": "-0.64 0.77 0.02", "quadrupole_coupling_eQVzz/h_MHz": {"HSE06": -0.62, "DD-PBE0": -0.59, "r²SCAN": -0.51, "PBEsol": -0.54}, "η_in_HSE06": 0.48}, {"nucleus": "⁹¹Zr", "count": 1, "place_Å": "1.62 -2.06 -0.43", "from_the_nearest_atom_with_the_most_spin_Å": 2.21, "neighbours": "6 O at 2.09 to 2.25 Å and 1 N at 2.21 Å", "spin_on_each_atom": {"HSE06": -0.008, "DD-PBE0": -0.008, "r²SCAN": -0.01, "PBEsol": -0.007}, "spin_in_its_sphere_in_HSE06": {"s": -0.003, "p": -0.001, "d": -0.008}, "isotropic_a_MHz": {"HSE06": 10.7, "DD-PBE0": 10.2, "r²SCAN": 11.6, "PBEsol": 8.72}, "axial_b_MHz": {"HSE06": 0.7, "DD-PBE0": 0.67, "r²SCAN": 0.76, "PBEsol": 0.5}, "principal_values_in_HSE06_MHz": [12.1, 10.2, 9.67], "axis_of_b_in_HSE06": "-0.53 0.82 0.22", "quadrupole_coupling_eQVzz/h_MHz": {"HSE06": -24.7, "DD-PBE0": -24.7, "r²SCAN": -24.7, "PBEsol": -24.6}, "η_in_HSE06": 0.99}], "agreement_between_methods": {"about": "Each is against HSE06. The overlap is 1 − Σ|s − s′|/Σ(|s| + |s′|) over all atoms, and is 1 where their spins are the same. The counts and the mean are over the shells above that have a principal value of 5 MHz or more in HSE06, and the mean is of the changes' sizes, in the principal value whose axis lies nearest to that of HSE06's largest. DD-PBE0 has nearly HSE06's share of exact exchange in this host, so their agreement is little test.", "DD-PBE0": {"overlap_of_the_atoms'_spins": 0.99, "shells_with_the_same_sign_of_a": "8 of 8", "same_strongest_shell": true, "mean_change_in_the_largest_principal_value_percent": 2}, "r²SCAN": {"overlap_of_the_atoms'_spins": 0.97, "shells_with_the_same_sign_of_a": "8 of 8", "same_strongest_shell": true, "mean_change_in_the_largest_principal_value_percent": 13}, "PBEsol": {"overlap_of_the_atoms'_spins": 0.9, "shells_with_the_same_sign_of_a": "8 of 8", "same_strongest_shell": true, "mean_change_in_the_largest_principal_value_percent": 12}}, "host_crystal": {"space_group": "P2_1/c", "primitive_cell_Å": ["5.1534 0.0000 -0.0098", "0.0000 5.2249 0.0000", "-0.8617 0.0000 5.2606"], "supercell_matrix": [[-1, -2, -1], [1, -2, 1], [-2, 1, 1]], "nearest_image_Å": 12.5}, "run_times": ["a rough start in PBEsol or PBEsol+U, an HSE06 relaxation, and the couplings in HSE06 and then in the three other methods, in VASP (144 atoms): 10,454 s on 16 vCPUs (AMD EPYC)."]}